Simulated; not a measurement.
{"formula": "YTaFe4", "space_group": "F-43m", "property": "magnetic ground state among collinear orders", "method": {"name": "r²SCAN", "program": "dft", "known_error": "On metals of V to Ni other than oxides and halides in our tests, it told rightly whether a magnet has a net moment or is an antiferromagnet in 82 of 96, made strong magnets' net moments 14% too large on average, and gave moments to 13 of 22 that have no magnetic order. Its competing phases and elements may have used any of our builds. Put on one zero, their energies agreed within 0.13 meV per atom in nine of ten, but about one magnetic run in fifty ended in another state."}, "notes": ["The moments are spins alone, and a site's is that within a sphere whose radius is about 0.4 of its atom's shortest bond.", "The values with spin–orbit coupling rest on a further run, with no atom moved and the spins started along c. All the others leave it out.", "The polarisation is averaged over about 0.1 eV.", "Moments that are too large can reverse the polarisation's sign, as they do in iron.", "r²SCAN puts the magnetic metals Cr, Fe and Co too low in energy beside many of their compounds, so one that has been made can seem unstable, most of all where that element is among its competing phases.", "In our tests r²SCAN made most magnetic metals' net moments too large, a few by over half. A weak moment can be several times too large, and even a large one may not be real.", "The magnetic orders were compared without spin–orbit coupling, which is strong on Ta, and can change which is lowest."], "caution": "Some of these results are doubtful; see the notes after them.", "structure": {"cell": {"a": 7.11}, "sites": [["Y", "4a", 0, 0, 0], ["Ta", "4c", 0.25, 0.25, 0.25], ["Fe", "16e", 0.6246, 0.6246, 0.6246]], "relaxed_in": "r²SCAN", "starting_structure": "a calculated one from the Alexandria database"}, "values": {"magnetic_order": "ferrimagnetic", "kind_of_order_is_decided_in_this_method": true, "net_moment_μB_per_formula_unit": 7.36, "magnetisation_T": 0.96, "site_moments_μB": {"Y": -0.36, "Ta": -1.06, "Fe": 2.53}, "spin_polarisation_at_fermi_level_percent": 6, "with_spin_orbit": {"sizes_of_spin_moments_μB": {"Y": 0.36, "Ta": 1.05, "Fe": 2.53}, "net_spin_moment_μB_per_formula_unit": 7.37}, "without_it_on_the_same_k_points": {"sizes_of_spin_moments_μB": {"Y": 0.36, "Ta": 1.07, "Fe": 2.53}, "net_spin_moment_μB_per_formula_unit": 7.34}, "list_of_orders": [{"order": "the ground state's order (spins opposed in none of the Fe–Fe pairs at 2.51 Å, none at 2.52 Å and all of the Fe–Ta pairs at 2.95 Å)", "energy_meV_per_magnetic_atom": 0}, {"order": "spins opposed in none of the Fe–Fe pairs at 2.51 Å, half at 2.52 Å and 3/4 of the Fe–Ta pairs at 2.95 Å (0.4 μB on Ta)", "energy_meV_per_magnetic_atom": 134}, {"order": "spins opposed in half of the Fe–Fe pairs at 2.51 Å and none at 2.52 Å (0.1 μB on Ta)", "energy_meV_per_magnetic_atom": 142}]}, "ground_state": {"method": "r²SCAN", "program": "dft", "energy_above_hull_meV_per_atom": 100}, "notes_on_the_results": {"notes": ["By their coarse meshes of k-points, the list's energies can be several meV off.", "This is the lowest state found from 13 collinear starts. The list's distances and energies, per Fe, are from rougher runs with fewer k-points, on the structure relaxed from parallel spins. Some spins of a parallel start turned over by themselves, so there is no relaxed parallel state to compare with. The list leaves out further states, from +209 up."]}}